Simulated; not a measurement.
{"formula": "AcGaNpO6", "space_group": "P312", "property": "band gap", "method": {"name": "HSE06, without phonons or spin–orbit coupling", "program": "dft", "known_error": "We have no test on such magnets, and in our tests on four magnetic dioxides of actinides HSE06 missed the measured gap by 0.3 eV on average."}, "notes": ["The least direct gap is taken within one spin.", "HSE06's band edges were sought on its k-mesh, at points where the ground state's bands lie at or near their edges, and where its own levels pointed to a narrower gap. So a place that symmetry doesn't fix is usually taken from those bands, and is only rough.", "Spin–orbit coupling, which is left out, splits a partly filled f shell, and may change this gap markedly.", "Coordinates of k are in the reciprocal axes of the conventional cell.", "The remaining notes are on the crystal's structure and ground state.", "A partly filled 5f shell has several states in r²SCAN, and a calculation can end in one that is up to 0.1 eV per atom above the lowest, with another gap and another ranking of the magnetic orders.", "The ground state's moments on neptunium are the spins alone, without the orbital moments that spin–orbit coupling brings. The real moments on neptunium, and their order, may be quite different, or they may vanish.", "r²SCAN puts the filled 5f levels of neptunium too high and the empty ones too low, so the real gap may be much wider than r²SCAN's, as it was by 1.5 to 2 eV in our tests of three dioxides.", "r²SCAN can choose the wrong magnetic order, or give one to a crystal that really has none."], "caution": "The crystal's structure or ground state is in some doubt; see the notes after the results.", "values": {"band_gap_eV": 3.6, "gap_type": "indirect", "valence_top_at": "Γ", "conduction_bottom_at": "near k = (0.12, 0.12, 0)", "least_direct_gap_eV": 3.67, "least_direct_gap_at": "Γ", "band_gap_with_spin_orbit_eV": null}, "structure": {"cell": {"a": 5.332, "c": 5.468}, "sites": [["Ga", "1a", 0, 0, 0], ["Ac", "1d", "1/3", "2/3", 0.5], ["Np", "1e", "2/3", "1/3", 0], ["O", "6l", 0.3244, 0.03, 0.2068]], "relaxed_in": "r²SCAN", "starting_structure": "a calculated one from the Alexandria database"}, "ground_state": {"method": "r²SCAN", "program": "dft", "energy_above_hull_meV_per_atom": 4, "band_gap_eV": 2.03, "band_gap_with_spin_orbit_eV": 1.8, "magnetic_order": "ferromagnetic", "kind_of_order_is_decided_in_this_method": false}, "notes_on_the_results": {"notes": ["At their nearest, the two edges' k-points lie 0.29 Å⁻¹ apart.", "Both edges belong to the majority spin.", "HSE06 with spin–orbit coupling isn't set up here for magnets. The change that the coupling makes in r²SCAN would leave a gap of 3.37 eV, but what it does to this partly filled shell there needn't hold in HSE06.", "The remaining notes are on the crystal's structure and ground state.", "The magnetic order is undecided, since the lowest states are too close to rank with confidence.", "The gap depends on the order: in r²SCAN and on the same k-points, another state, with opposed spins and no net moment, has a gap that is 0.05 eV wider."]}, "run_times": {"this_property": ["HSE06 single point with band energies, 2 runs (9 atoms, 4×4×4 k-mesh, bands at 2 k-points, spin-polarised): 1.7 to 2.0 min each on 16 vCPUs (Intel Xeon).", "PBEsol+U single point, 2 runs (9 atoms, 3×3×3 k-mesh, spin-polarised): 7 to 10 s each on 4 vCPUs (Intel Xeon).", "PBEsol+U search for the lowest filling of the orbitals (9 atoms, 3×3×3 k-mesh, spin-polarised, light settings): 58 s on 4 vCPUs (Intel Xeon).", "Together these used 64 vCPU-minutes."]}}